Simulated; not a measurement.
{"formula": "CdMnBr4", "space_group": "R-3m", "property": "electric field gradients and quadrupole couplings", "method": {"name": "r²SCAN+U+rVV10 (U = 1.7 eV on Mn)", "program": "dft", "known_error": "In our tests on 74 crystals, none a known magnet or with a U, 83 quadrupole couplings lay typically 10% from the measured ones, but small ones can be far off, and in four salts with nearly degenerate d orbitals Fe's Mössbauer splittings were mostly 1.6 to 3 times too large."}, "notes": ["The gradients are for atoms at rest. Vzz is the tensor's principal value of largest size. A coupling is the size of eQVzz/h, for the isotope's tabulated quadrupole moment Q (Stone, IAEA, INDC(NDS)-0833, 2021). A site's number counts its element's sites in the structure's order.", "The gradients are those of the magnetic state, whose order, uneven filling of the orbitals or slight distortion can give a site a gradient or an asymmetry that the structure's symmetry forbids. Where it makes a site's atoms differ, the largest is given. An NQR line leaves out the hyperfine field of that order, which would split it.", "The remaining notes are on the crystal's structure and ground state.", "In our tests on five chlorides and bromides, the gap in r²SCAN with a U was up to 1.5 eV too narrow.", "r²SCAN+U+rVV10 can choose the wrong magnetic order, or give one to a crystal that really has none."], "caution": "The crystal's structure or ground state is in some doubt; see the notes after the results.", "values": {"sites": {"Cd": {"Vzz_1e21_V_per_m2": -0.006, "asymmetry": 0.0}, "Mn": {"Vzz_1e21_V_per_m2": 0.66, "asymmetry": 0.0, "isotope": "55Mn", "quadrupole_coupling_size_MHz": 5.29, "highest_NQR_line_MHz": 1.59}, "Br1": {"Vzz_1e21_V_per_m2": -4.94, "asymmetry": 0.0, "Vzz_axis": "along c", "isotope": "79Br", "quadrupole_coupling_size_MHz": 36.9, "highest_NQR_line_MHz": 18.5}, "Br2": {"Vzz_1e21_V_per_m2": -1.95, "asymmetry": 0.0, "Vzz_axis": "along c", "isotope": "79Br", "quadrupole_coupling_size_MHz": 14.5, "highest_NQR_line_MHz": 7.27}}}, "structure": {"cell": {"a": 3.92, "c": 37.673}, "sites": [["Cd", "3a", 0, 0, 0], ["Mn", "3b", 0, 0, 0.5], ["Br", "6c", 0, 0, 0.2063], ["Br", "6c", 0, 0, 0.3757]], "relaxed_in": "r²SCAN+U+rVV10 (U = 1.7 eV on Mn)", "starting_structure": "a calculated one, made by putting other elements into a structure from the Materials Project or the Crystallography Open Database and relaxing it with the learned potential PET-OMat"}, "ground_state": {"method": "r²SCAN+U+rVV10", "program": "dft", "energy_above_hull_meV_per_atom": 3, "magnetic_order": "ferromagnetic", "kind_of_order_is_decided_in_this_method": false}, "notes_on_the_results": {"notes": ["By Löwdin's projections, Br1's p orbital along the axis of Vzz holds 1.88 electrons, and the two across it 1.85 each on average; Br2's p orbital along the axis of Vzz holds 1.88 electrons, and the two across it 1.86 each on average. These counts move charge from anions to cations, so they compare only between sites with like neighbours, and to about 0.03 electron. In our tests an imbalance of under 0.2 electron followed the gradient poorly.", "The remaining notes are on the crystal's structure and ground state.", "The magnetic order is undecided, since the lowest states are too close to rank with confidence.", "The gap depends on the order: in r²SCAN+U+rVV10 and on the same k-points, another state, with opposed spins and no net moment, has a gap that is 0.07 eV wider."]}, "run_times": {"this_property": ["r²SCAN+U+rVV10 single point with electric field gradients (6 atoms, 338 k-points, spin-polarised): 50 s on 4 vCPUs (Intel Xeon).", "r²SCAN+U+rVV10 single point (6 atoms, 338 k-points, spin-polarised): 60 s on 4 vCPUs (Intel Xeon).", "Together these used 7.3 vCPU-minutes."]}}